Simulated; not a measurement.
{"formula": "AgMn2PaO6", "space_group": "R3", "property": "orbital make-up of the electronic states", "method": {"name": "r²SCAN+U (U = 1.7 eV on Mn), with Löwdin's projections of the states", "program": "our DFT code", "known_error": "In our tests on eleven compounds of Cr to Ni, VASP's U, which acts on other orbitals than our DFT code's, gave the d states 1 to 9 points more of the valence edge, in one made the lowest empty state another band's, and moved the d states' centre up by up to 0.4 eV and the anion's p down by up to 0.6 in the five where those were compared, while another choice of orbitals often changes a share by 10 to 60% of itself."}, "notes": ["Our DFT code projects the states on free atoms' orbitals, made orthogonal by Löwdin's method, and our own script averages over energy, so counts and shares are approximate.", "A shell's centre is the mean energy of the middle 80% of its filled states, over all its element's atoms, and its marks are the means around their 10% and 90% points. Its count includes its share of the bonds, so a formally empty shell has one too.", "What a shell has below the lowest energy that is counted, as in the 2s bands of N, O and F, is left out, so its count can be short.", "Energies are from the valence-band top, and states are counted down to −12 eV. A shell may have gaps between its marks, so its centre is a mean and needn't be a level. Weight in a distant band can pull a mark far out, and the centre too.", "The U lowers the filled states of the shell that it acts on and raises the empty ones, so these figures depend on its size.", "In reality the 5f states of Pa are much changed by spin–orbit coupling and by correlation, which are left out, so their figures are only a rough guide.", "The shares of the highest filled and the lowest empty state are means over any states that are degenerate with them. Those within 0.3 eV can differ, since a flatter band nearby can outweigh that state.", "The rest of the states lies in shells that aren't named, such as most elements' outer s, or in no orbital, as between the atoms. Most metals' empty p shells aren't projected on, so their neighbours' counts and shares take in part of that weight.", "The d shell of Pa is wide enough to take in part of the neighbours' states, so its weight in the filled states can be too high.", "The remaining notes are on the crystal's structure and ground state.", "Few compounds of Pa have been made, so a missing competing phase is likelier than usual.", "In our tests on oxides of divalent Mn or Ni, the gap in r²SCAN with a U was mostly too narrow, by up to 1.8 eV.", "r²SCAN+U can choose the wrong magnetic order, or give one to a crystal that really has none."], "structure": {"cell": {"a": 5.424, "c": 14.366}, "sites": [["Ag", "3a", 0, 0, 0], ["Mn", "3a", 0, 0, 0.228], ["Mn", "3a", 0, 0, 0.7401], ["Pa", "3a", 0, 0, 0.5259], ["O", "9b", 0.0624, 0.3541, 0.815], ["O", "9b", 0.0894, 0.7528, 0.2984]], "relaxed_in": "r²SCAN+U (U = 1.7 eV on Mn)", "starting_structure": "a calculated one from the Alexandria database"}, "values": {"filled_shells": {"Ag 4d": {"electrons_per_atom": 9.9, "centre_eV": -1.71, "lower_mark_eV": -3.7, "upper_mark_eV": -0.6}, "Mn 3d": {"electrons_per_atom": 4.9, "centre_eV": -3.84, "lower_mark_eV": -6.2, "upper_mark_eV": -1.1}, "Pa 6d": {"electrons_per_atom": 1.6, "centre_eV": -4.76, "lower_mark_eV": -6.4, "upper_mark_eV": -2.0}, "Pa 5f": {"electrons_per_atom": 1.5, "centre_eV": -3.06, "lower_mark_eV": -5.3, "upper_mark_eV": -0.9}, "O 2p": {"electrons_per_atom": 4.9, "centre_eV": -3.71, "lower_mark_eV": -5.9, "upper_mark_eV": -1.3}}, "shares_within_0.3_eV_of_the_valence_band_top_percent": {"O 2p": 47, "Mn 3d": 40, "Ag 4d": 7, "Pa 5f": 3, "Pa 6d": 1, "the rest": 4}, "shares_within_0.3_eV_of_the_conduction_band_bottom_percent": {"Mn 3d": 45, "O 2p": 38, "Pa 5f": 6, "Pa 6d": 2, "Ag 4d": 1, "the rest": 7}, "shares_of_the_highest_filled_state_percent": {"O 2p": 50, "Mn 3d": 42, "Pa 5f": 2, "Ag 4d": 2, "the rest": 3}, "shares_of_the_lowest_empty_state_percent": {"Mn 3d": 46, "O 2p": 37, "Pa 5f": 4, "Pa 6d": 2, "Ag 4d": 1, "the rest": 10}, "other_spins_edge_below_the_valence_band_top_eV": 0.46, "other_spins_edge_above_the_conduction_band_bottom_eV": 1.17, "top_and_bottom_have_opposite_spins": false}, "ground_state": {"method": "r²SCAN+U", "program": "our DFT code", "energy_above_hull_meV_per_atom": 151, "magnetic_order": "ferromagnetic"}, "run_times": {"this_property": ["Our DFT code, r²SCAN+U single point with density of states (10 atoms, 7×7×7 k-mesh, 13×13×13 k-mesh for the density of states, spin-polarised): 40 s on 16 vCPUs (AMD EPYC)."]}}